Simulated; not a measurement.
{"formula": "NbSb2", "space_group": "C2/m", "property": "surface energy and work function", "of": {"face": "(1 0 -1)", "termination": "Sb, with Sb at 0.72 Å and Nb at 1.31 Å beneath it as cut"}, "method": {"name": "r²SCAN on a slab", "program": "dft", "known_error": "In our r²SCAN tests, work functions were 0.2 eV too low on average and up to 0.7 (37 faces of 16 crystals), and five elements' mean surface energies within 21% of measurement; compounds' are untested."}, "notes": ["The surface stress is rough: in our test on one face of a metal, it went from 0.8 to 1.9 N/m with the mesh and the thickness.", "The cut breaks 11.5 Nb–Sb (2.91 to 3.00 Å) and 5.7 Sb–Sb (3.05 Å) bonds per nm², for the two new faces together.", "The slab is bare and stoichiometric. A learned potential (PET-OMat) chose its cut and starting positions, from which r²SCAN relaxed it. A reconstruction may have been missed, and no other thickness was tried.", "The values leave out spin–orbit coupling."], "caution": "The crystal's structure or ground state is in some doubt; see the notes after the results.", "structure": {"cell": {"a": 10.283, "b": 3.677, "c": 8.401, "beta": 120.07}, "sites": [["Nb", "4i", 0.1519, 0, 0.1907], ["Sb", "4i", 0.1489, 0, 0.5355], ["Sb", "4i", 0.4047, 0, 0.1093]], "relaxed_in": "r²SCAN", "starting_structure": "a measured one from the Crystallography Open Database", "slab": {"atoms": 24, "thickness_A": 15.8, "surface_cell": {"a": 3.68, "b": 9.47, "gamma": 90.0}}}, "values": {"surface_energy_J_per_m2": 0.89, "work_function_eV": 4.8, "tensile_surface_stress_averaged_over_directions_N_per_m": 1.4, "outer_atoms_move_out_from_slab_middle_A": {"Sb": -0.11}}, "ground_state": {"method": "r²SCAN", "program": "dft", "energy_above_hull_meV_per_atom": 0, "magnetic_order": "none"}, "notes_on_the_results": {"notes": ["The remaining notes are on the crystal's structure and ground state.", "Learned potentials relaxed some other structures of this formula and put them higher, and DFT didn't calculate them, so one may still be lower."]}, "run_times": {"this_property": ["The learned potential PET-OMat, first guess at the structure, which DFT may not use (6 atoms): 9 s on 4 vCPUs (AMD EPYC).", "The learned potential PET-OMat, screening and relaxations of candidate slabs, 3 runs (at most 112 atoms): from 38 s (1 face) to 94 s (13 faces) on 16 vCPUs, summing to 2.9 min.", "r²SCAN relaxation in a fixed cell, 3 runs (cell with vacuum, 6 steps): from 18 s (12 atoms, 100 k-points) to 40 s (24 atoms, 40 k-points) on 16 vCPUs (AMD EPYC), summing to 84 s.", "r²SCAN single point, 6 runs: from 21 s (12 atoms, 225 k-points, cell with vacuum) to 34 s (24 atoms, 90 k-points, cell with vacuum) on 16 vCPUs (AMD EPYC), summing to 2.8 min.", "Together these used 1.9 vCPU-hours.", "These runs were for 3 cuts of its faces together."]}}